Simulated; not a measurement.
{"formula": "YCuTe2", "space_group": "Pnma", "property": "electric field gradients and quadrupole couplings", "method": {"name": "r²SCAN+rVV10", "program": "dft", "known_error": "In our tests on 74 crystals, 83 quadrupole couplings of various elements lay typically 10% from the measured ones, and within 25% four times in five, though small ones can be far off."}, "notes": ["The gradients are for atoms at rest. Vzz is the tensor's principal value of largest size. A coupling is the size of eQVzz/h, for the isotope's tabulated quadrupole moment Q (Stone, IAEA, INDC(NDS)-0833, 2021). A site's number counts its element's sites in the structure's order.", "Spin–orbit coupling is left out, which can move the gradients at and beside Te. In our tests it moved some heavy elements' by next to nothing, and Bi's in Bi₂Se₃ by over half.", "The remaining notes are on the crystal's structure and ground state.", "r²SCAN+rVV10 puts Cu's and Ag's filled d levels too high, so such a compound's gap is typically 0.6 to 1.1 eV too narrow, and can close.", "With spin–orbit coupling a gap in r²SCAN+rVV10 is usually too narrow, so it needn't be nearer the real one than the gap without."], "caution": "Some of these results are doubtful; see the notes after them.", "values": {"sites": {"Y": {"Vzz_1e21_V_per_m2": 0.56, "asymmetry": 0.36}, "Cu": {"Vzz_1e21_V_per_m2": -2.31, "asymmetry": 0.85, "Vzz_axis": "towards a neighbouring Te", "isotope": "63Cu", "quadrupole_coupling_size_MHz": 12.3, "highest_NQR_line_MHz": 6.84}, "Te1": {"Vzz_1e21_V_per_m2": 18.9, "asymmetry": 0.27}, "Te2": {"Vzz_1e21_V_per_m2": -9.98, "asymmetry": 0.96}}}, "structure": {"cell": {"a": 14.896, "b": 4.314, "c": 6.944}, "sites": [["Y", "4c", 0.1241, 0.25, 0.0131], ["Cu", "4c", 0.4514, 0.25, 0.8434], ["Te", "4c", 0.2872, 0.25, 0.7387], ["Te", "4c", 0.453, 0.25, 0.2319]], "relaxed_in": "r²SCAN+rVV10", "starting_structure": "a guess, made by putting other elements into another crystal's structure, and relaxing or resizing it with learned potentials"}, "ground_state": {"method": "r²SCAN+rVV10", "program": "dft", "energy_above_hull_meV_per_atom": 38, "magnetic_order": "none"}, "notes_on_the_results": {"notes": ["By Löwdin's projections, Cu's d orbitals hold 9.82 electrons, and dxy + dx²−y² − (dxz + dyz)/2 − dz² is +0.01, with z along the axis of Vzz. These counts move charge from anions to cations, so they compare only between sites with like neighbours, and to about 0.03 electron. A positive imbalance makes Vzz more positive, but uneven p orbitals, which aren't counted, often outweigh it.", "Where the asymmetry is near 1, Vzz's sign and axis say little.", "The remaining notes are on the crystal's structure and ground state.", "Another structure of this formula, one from the Materials Project in space group P2/m, lies 16 meV per atom below the crystal."]}, "run_times": {"this_property": ["r²SCAN+rVV10 single point with electric field gradients (16 atoms, 84 k-points): 65 s on 4 vCPUs (Intel Xeon).", "r²SCAN+rVV10 single point (16 atoms, 84 k-points): 1.7 min on 4 vCPUs (Intel Xeon).", "Together these used 11 vCPU-minutes."]}}